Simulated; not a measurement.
{"formula": "C10H12N2", "space_group": "Cc", "property": "orbital make-up of the electronic states", "method": {"name": "r²SCAN+rVV10, with Löwdin's projections of the states", "program": "our DFT code", "known_error": "In our tests on 61 crystals, our DFT code and VASP agreed within 0.05 eV on a centre and 1 point on a share nine times in ten, but another choice of orbitals often changes a share by 10 to 60% of itself, and typically moves a centre by 0.1 eV, or by 0.3 for an early metal's d and 0.7 for a metal's p."}, "notes": ["Our DFT code projects the states on free atoms' orbitals, made orthogonal by Löwdin's method, and our own script averages over energy, so counts and shares are approximate.", "A shell's centre is the mean energy of the middle 80% of its filled states, over all its element's atoms, and its marks are the means around their 10% and 90% points. Its count includes its share of the bonds, so a formally empty shell has one too.", "Energies are from the valence-band top, and states are counted down to −12 eV. A shell may have gaps between its marks, so its centre is a mean and needn't be a level. Weight in a distant band can pull a mark far out, and the centre too.", "The shares of the highest filled and the lowest empty state are means over any states that are degenerate with them. Those within 0.3 eV can differ, since a flatter band nearby can outweigh that state.", "The rest of the states lies in shells that aren't named, such as most elements' outer s, or in no orbital, as between the atoms.", "The remaining notes are on the crystal's structure and ground state.", "In a crystal of molecules, the gap in r²SCAN+rVV10 was typically 35 to 45% narrower than by G₀W₀ in our tests."], "caution": "Some of these results are doubtful; see the notes after them.", "structure": {"cell": {"a": 4.977, "b": 16.367, "c": 10.023, "beta": 95.24}, "sites": [["C", "4a", 0, 0.0133, 0], ["C", "4a", 0.0316, 0.3286, 0.624], ["C", "4a", 0.0538, 0.3102, 0.388], ["C", "4a", 0.2092, 0.394, 0.6234], ["C", "4a", 0.2324, 0.3751, 0.3866], ["C", "4a", 0.2499, 0.2821, 0.0078], ["C", "4a", 0.2807, 0.0786, 0.4266], ["C", "4a", 0.2981, 0.0846, 0.5809], ["C", "4a", 0.3108, 0.4182, 0.504], ["C", "4a", 0.4493, 0.2139, 0.0066], ["H", "4a", 0.0722, 0.0104, 0.7095], ["H", "4a", 0.0439, 0.2579, 0.0006], ["H", "4a", 0.2025, 0.1351, 0.3786], ["H", "4a", 0.2649, 0.3235, 0.9235], ["H", "4a", 0.266, 0.1466, 0.6167], ["H", "4a", 0.2697, 0.4262, 0.7161], ["H", "4a", 0.2799, 0.3178, 0.0999], ["H", "4a", 0.3152, 0.3932, 0.2947], ["H", "4a", 0.4771, 0.0666, 0.3897], ["H", "4a", 0.4924, 0.0628, 0.6277], ["H", "4a", 0.4538, 0.1899, 0.2171], ["H", "4a", 0.4935, 0.2228, 0.796], ["N", "4a", 0.0808, 0.0301, 0.6121], ["N", "4a", 0.0962, 0.0108, 0.3903]], "relaxed_in": "r²SCAN+rVV10", "starting_structure": "a measured one from the Crystallography Open Database"}, "values": {"filled_shells": {"C 2p": {"electrons_per_atom": 2.8, "centre_eV": -5.36, "lower_mark_eV": -9.5, "upper_mark_eV": -2.0}, "H 1s": {"electrons_per_atom": 0.7, "centre_eV": -6.07, "lower_mark_eV": -10.4, "upper_mark_eV": -3.1}, "N 2p": {"electrons_per_atom": 3.8, "centre_eV": -4.25, "lower_mark_eV": -9.9, "upper_mark_eV": -0.2}}, "shares_within_0.3_eV_of_the_valence_band_top_percent": {"N 2p": 75, "H 1s": 13, "C 2p": 10, "the rest": 2}, "shares_within_0.3_eV_of_the_conduction_band_bottom_percent": {"C 2p": 74, "N 2p": 15, "H 1s": 5, "the rest": 5}, "shares_of_the_highest_filled_state_percent": {"N 2p": 75, "H 1s": 12, "C 2p": 11, "the rest": 2}, "shares_of_the_lowest_empty_state_percent": {"C 2p": 73, "N 2p": 16, "H 1s": 5, "the rest": 6}}, "ground_state": {"method": "r²SCAN+rVV10", "program": "our DFT code", "energy_above_hull_meV_per_atom": 140, "magnetic_order": "none"}, "notes_on_the_results": {"notes": ["What a shell has below the lowest energy that is counted, as in the 2s bands of N, O and F, is left out, so its count can be short. That limit may run through a band here, so the marks and centres of H 1s may depend on it."]}, "run_times": {"this_property": ["Our DFT code, r²SCAN+rVV10 single point with density of states (48 atoms, 108 k-points, 864-point k-mesh for the density of states): 2.9 min on 16 vCPUs (AMD EPYC)."]}}